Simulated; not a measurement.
{"series": "The resistivity of foreign atoms on the Nb site of Al3Nb", "what_changes": "the foreign element", "about": "These values are gathered from the members' own records, and the series may have further members that aren't given here. A pair of members is compared in the methods that have both. The methods disagree on it if two put it in opposite orders, each by more than any stated margin, and it's otherwise too close to tell if one is within that margin. Signs are counted likewise. A percentage is null where the mean size is within the margin. Agreement between methods doesn't show that they're right.", "quantities": [{"quantity": "the added resistivity in the dilute limit, in µΩ·cm per at.%, as a mean over directions", "methods_and_checks": ["The cold residual resistivity of a lone relaxed defect, by plane-wave PAW DFT, with no spin–orbit coupling. This method passed its lab check on elemental metals. The main method differed from the measured residual resistivities of 67 solutes and vacancies, in 12 elemental metals, by 30% on average, where our limit for passing is 35%. The 6 vacancies were off by a factor of 1.6 on average (5 too high), and the 12 solutes in cobalt by a factor of 1.6 on average (11 too low). The worst was a magnetic solute, too low by a factor of 4.9 in r²SCAN, but within a quarter in three other functionals. The main method differed from 6 less certain values, among them Ru's only two, by a factor of 2.3 on average. We found no measurement for Rh, Ir or a compound."], "members": [{"member": "H bound to a vacancy on the Nb site", "note": "Its final runs have a smearing of 0.03 eV, in place of our usual 0.1, unless this note says otherwise. Defects add very much in this crystal, as they do in semimetals. The value is only the slope at vanishing concentration, with the pure, cold crystal's Fermi level. A whole at.% would shift and blur the bands, and may add far less, as it may at room temperature. The small cell's value is 22% higher, so the large one's may not have converged. Its r²SCAN energy of formation is about 0.3 eV lower than in the small cell, and so may not have converged.", "r²SCAN": 77.5, "PBEsol": 68.7, "RPBE": 73.8, "LAK": 93.4}, {"member": "N bound to a vacancy on the Nb site", "note": "Its final runs have a smearing of 0.03 eV, in place of our usual 0.1, unless this note says otherwise. Defects add very much in this crystal, as they do in semimetals. The value is only the slope at vanishing concentration, with the pure, cold crystal's Fermi level. A whole at.% would shift and blur the bands, and may add far less, as it may at room temperature.", "r²SCAN": 134.0, "PBEsol": 127.0, "RPBE": 138.0, "LAK": 154.0}, {"member": "O bound to a vacancy on the Nb site", "note": "Its final runs have a smearing of 0.03 eV, in place of our usual 0.1, unless this note says otherwise. Defects add very much in this crystal, as they do in semimetals. The value is only the slope at vanishing concentration, with the pure, cold crystal's Fermi level. A whole at.% would shift and blur the bands, and may add far less, as it may at room temperature.", "r²SCAN": 98.7, "PBEsol": 91.2, "RPBE": 102.0, "LAK": 119.0}, {"member": "F bound to a vacancy on the Nb site", "note": "Its final runs have a smearing of 0.03 eV, in place of our usual 0.1, unless this note says otherwise. Defects add very much in this crystal, as they do in semimetals. The value is only the slope at vanishing concentration, with the pure, cold crystal's Fermi level. A whole at.% would shift and blur the bands, and may add far less, as it may at room temperature. The small cell's value is 17% higher, so the large one's may not have converged. Its r²SCAN energy of formation is about 0.3 eV lower than in the small cell, and so may not have converged.", "r²SCAN": 109.0, "PBEsol": 103.0, "RPBE": 110.0, "LAK": 126.0}, {"member": "Mg", "note": "Its final runs have a smearing of 0.03 eV, in place of our usual 0.1, unless this note says otherwise. Defects add very much in this crystal, as they do in semimetals. The value is only the slope at vanishing concentration, with the pure, cold crystal's Fermi level. A whole at.% would shift and blur the bands, and may add far less, as it may at room temperature. The small cell's value is 39% higher, so the large one's may not have converged. Its r²SCAN energy of formation is about 0.4 eV lower than in the small cell, and so may not have converged. In r²SCAN, PBEsol, RPBE and LAK the program warns that the defect's disturbance fills the supercell.", "r²SCAN": 148.0, "PBEsol": 133.0, "RPBE": 131.0, "LAK": 155.0}, {"member": "Si", "note": "Its final runs have a smearing of 0.03 eV, in place of our usual 0.1, unless this note says otherwise. Defects add very much in this crystal, as they do in semimetals. The value is only the slope at vanishing concentration, with the pure, cold crystal's Fermi level. A whole at.% would shift and blur the bands, and may add far less, as it may at room temperature. The small cell's value is 15% higher, so the large one's may not have converged. In r²SCAN it lies 1.0 eV above two separate defects, Si on the Al site 4d and Al on the Nb site, so it's probably only metastable against parting into those.", "r²SCAN": 659.0, "PBEsol": 602.0, "RPBE": 586.0, "LAK": 673.0}, {"member": "Cl bound to a vacancy on the Nb site", "note": "Its final runs have a smearing of 0.03 eV, in place of our usual 0.1, unless this note says otherwise. Defects add very much in this crystal, as they do in semimetals. The value is only the slope at vanishing concentration, with the pure, cold crystal's Fermi level. A whole at.% would shift and blur the bands, and may add far less, as it may at room temperature. Its r²SCAN energy of formation is about 0.3 eV lower than in the small cell, and so may not have converged.", "r²SCAN": 118.0, "PBEsol": 107.0, "RPBE": 115.0, "LAK": 136.0}, {"member": "Ti", "note": "Its final runs have a smearing of 0.03 eV, in place of our usual 0.1, unless this note says otherwise. Defects add very much in this crystal, as they do in semimetals. The value is only the slope at vanishing concentration, with the pure, cold crystal's Fermi level. A whole at.% would shift and blur the bands, and may add far less, as it may at room temperature. The small cell's value is 30% lower, so the large one's may not have converged.", "r²SCAN": 82.5, "PBEsol": 64.6, "RPBE": 69.6, "LAK": 98.8}, {"member": "Co", "note": "Its final runs have a smearing of 0.03 eV, in place of our usual 0.1, unless this note says otherwise. Defects add very much in this crystal, as they do in semimetals. The value is only the slope at vanishing concentration, with the pure, cold crystal's Fermi level. A whole at.% would shift and blur the bands, and may add far less, as it may at room temperature.", "r²SCAN": 147.0, "PBEsol": 134.0, "RPBE": 133.0, "LAK": 155.0}, {"member": "Ni", "note": "Its final runs have a smearing of 0.03 eV, in place of our usual 0.1, unless this note says otherwise. Defects add very much in this crystal, as they do in semimetals. The value is only the slope at vanishing concentration, with the pure, cold crystal's Fermi level. A whole at.% would shift and blur the bands, and may add far less, as it may at room temperature.", "r²SCAN": 91.2, "PBEsol": 85.5, "RPBE": 89.8, "LAK": 106.0}, {"member": "Cu", "note": "Its final runs have a smearing of 0.03 eV, in place of our usual 0.1, unless this note says otherwise. Defects add very much in this crystal, as they do in semimetals. The value is only the slope at vanishing concentration, with the pure, cold crystal's Fermi level. A whole at.% would shift and blur the bands, and may add far less, as it may at room temperature. The small cell's value is 19% higher, so the large one's may not have converged. Its r²SCAN energy of formation is about 0.3 eV lower than in the small cell, and so may not have converged.", "r²SCAN": 90.7, "PBEsol": 82.2, "RPBE": 84.8, "LAK": 105.0}, {"member": "Ru", "note": "Its final runs have a smearing of 0.03 eV, in place of our usual 0.1, unless this note says otherwise. Defects add very much in this crystal, as they do in semimetals. The value is only the slope at vanishing concentration, with the pure, cold crystal's Fermi level. A whole at.% would shift and blur the bands, and may add far less, as it may at room temperature.", "r²SCAN": 128.0, "PBEsol": 115.0, "RPBE": 117.0, "LAK": 144.0}, {"member": "W", "note": "Its final runs have a smearing of 0.03 eV, in place of our usual 0.1, unless this note says otherwise. Defects add very much in this crystal, as they do in semimetals. The value is only the slope at vanishing concentration, with the pure, cold crystal's Fermi level. A whole at.% would shift and blur the bands, and may add far less, as it may at room temperature. The small cell's value is 37% higher, so the large one's may not have converged. Spin–orbit coupling, which these values lack, raises the small cell's by 46%.", "r²SCAN": 21.3, "PBEsol": 18.8, "RPBE": 20.3, "LAK": 25.2}], "agreement": {"margin": 0.1, "all methods": {"on_each_member's_sign": {"agree": 13, "disagree": 0}, "on_each_pair's_order": {"agree": 74, "disagree": 4}}, "PBEsol against r²SCAN": {"on_each_member's_sign": {"agree": 13, "disagree": 0}, "on_each_pair's_order": {"agree": 76, "disagree": 2}, "mean_difference": -13.3, "mean_absolute_difference_as_percent_of_the_mean_size": 9.1, "mean_absolute_difference_in_changes_between_members_as_percent_of_their_mean_size": 9.8}, "RPBE against r²SCAN": {"on_each_member's_sign": {"agree": 13, "disagree": 0}, "on_each_pair's_order": {"agree": 74, "disagree": 4}, "mean_difference": -10.4, "mean_absolute_difference_as_percent_of_the_mean_size": 7.9, "mean_absolute_difference_in_changes_between_members_as_percent_of_their_mean_size": 14.6}, "LAK against r²SCAN": {"on_each_member's_sign": {"agree": 13, "disagree": 0}, "on_each_pair's_order": {"agree": 77, "disagree": 0, "too_close_to_tell": 1}, "mean_difference": 14.3, "mean_absolute_difference_as_percent_of_the_mean_size": 9.7, "mean_absolute_difference_in_changes_between_members_as_percent_of_their_mean_size": 4.7}}}]}